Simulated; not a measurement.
{"series": "Permittivity and gap: rock-salt MgO with n times 1 Be for Mg, with its cations in a quasi-random order, as a (111) film clamped to the lattice of VN", "what_changes": "the share", "about": "These values are gathered from the members' own records, and the series may have further members that aren't given here. A pair of members is compared in the methods that have both. The methods disagree on it if two put it in opposite orders, each by more than any stated margin, and it's otherwise too close to tell if one is within that margin. Signs are counted likewise. A percentage is null where the mean size is within the margin. Agreement between methods doesn't show that they're right.", "quantities": [{"quantity": "1000 over the static permittivity normal to the film", "methods_and_checks": [{"for": ["n = 0"], "about": "DFT in VASP at 0 K, in small ordered cells, from structures that the learned potential PET-MAD proposed. Each functional has its own relaxations. Of the checks against measurements that bear on such cells, r²SCAN+rVV10 passed 2 and missed 1, as the members' records say. Measured films of about Mg₁₃Be₃O₁₆ have a permittivity of 18 (Lee and others), nearly twice MgO's, which this method misses: r²SCAN+rVV10 gives about 9.6, against MgO's 9.5."}, {"for": ["n = 1 in 16 formula units, Mg₁₅BeO₁₆", "n = 2 in 16 formula units, Mg₁₄Be₂O₁₆", "n = 4 in 16 formula units, Mg₁₂Be₄O₁₆"], "about": "DFT in VASP at 0 K, in small ordered cells, from structures that the learned potential PET-MAD proposed. Each functional has its own relaxations. Of the checks against measurements that bear on such cells, r²SCAN+rVV10 passed 2 and missed 2, as the members' records say. It missed the check of changes with doping and alloying. A doped cell is one arrangement in one shape of cell, either of which can decide the sign of a change. Measured films of about Mg₁₃Be₃O₁₆ have a permittivity of 18 (Lee and others), nearly twice MgO's, which this method misses: r²SCAN+rVV10 gives about 9.6, against MgO's 9.5."}], "members": [{"member": "n = 0", "r²SCAN+rVV10": 116.1, "PBEsol": 113.8, "LDA": 119.3}, {"member": "n = 1 in 16 formula units, Mg₁₅BeO₁₆", "note": "By formal charges, its ions' shifts give a polarisation in µC/cm² of 10.5 in r²SCAN+rVV10, 9.6 in PBEsol and 9.3 in the LDA.", "r²SCAN+rVV10": 101.1, "PBEsol": 95.1, "LDA": 97.8}, {"member": "n = 2 in 16 formula units, Mg₁₄Be₂O₁₆", "note": "By formal charges, its ions' shifts give a polarisation in µC/cm² of 18.1 in r²SCAN+rVV10, 16.1 in PBEsol and 16.1 in the LDA.", "r²SCAN+rVV10": 108.3, "PBEsol": 100.4, "LDA": 104.2}, {"member": "n = 4 in 16 formula units, Mg₁₂Be₄O₁₆", "note": "As the cell repeats, its added Be atoms form endless rows of sites under 4 Å apart. By formal charges, its ions' shifts give a polarisation in µC/cm² of 37.8 in r²SCAN+rVV10, 35.4 in PBEsol and 35.3 in the LDA. Since the film keeps the shear of its dopants' order, lengths in its plane differ by up to 2.3% in r²SCAN+rVV10 from those of an unsheared film on that electrode, whose permittivity could differ by tens of percent. Its own record lists a doubt.", "r²SCAN+rVV10": 99.9, "PBEsol": 93.6, "LDA": 96.4}], "agreement": {"margin": 0.9, "all methods": {"on_each_member's_sign": {"agree": 4, "disagree": 0}, "on_each_pair's_order": {"agree": 6, "disagree": 0}}, "PBEsol against r²SCAN+rVV10": {"on_each_member's_sign": {"agree": 4, "disagree": 0}, "on_each_pair's_order": {"agree": 6, "disagree": 0}, "mean_difference": -5.62, "mean_absolute_difference_as_percent_of_the_mean_size": 5.3, "mean_absolute_difference_in_changes_between_members_as_percent_of_their_mean_size": 30.6}, "LDA against r²SCAN+rVV10": {"on_each_member's_sign": {"agree": 4, "disagree": 0}, "on_each_pair's_order": {"agree": 6, "disagree": 0}, "mean_difference": -1.92, "mean_absolute_difference_as_percent_of_the_mean_size": 3.3, "mean_absolute_difference_in_changes_between_members_as_percent_of_their_mean_size": 39.6}}}, {"quantity": "1000 over the mean static permittivity", "methods_and_checks": [{"for": ["n = 0"], "about": "DFT in VASP at 0 K, in small ordered cells, from structures that the learned potential PET-MAD proposed. Each functional has its own relaxations. Of the checks against measurements that bear on such cells, r²SCAN+rVV10 passed 2 and missed 1, as the members' records say. Measured films of about Mg₁₃Be₃O₁₆ have a permittivity of 18 (Lee and others), nearly twice MgO's, which this method misses: r²SCAN+rVV10 gives about 9.6, against MgO's 9.5."}, {"for": ["n = 1 in 16 formula units, Mg₁₅BeO₁₆", "n = 2 in 16 formula units, Mg₁₄Be₂O₁₆", "n = 4 in 16 formula units, Mg₁₂Be₄O₁₆"], "about": "DFT in VASP at 0 K, in small ordered cells, from structures that the learned potential PET-MAD proposed. Each functional has its own relaxations. Of the checks against measurements that bear on such cells, r²SCAN+rVV10 passed 2 and missed 2, as the members' records say. It missed the check of changes with doping and alloying. A doped cell is one arrangement in one shape of cell, either of which can decide the sign of a change. Measured films of about Mg₁₃Be₃O₁₆ have a permittivity of 18 (Lee and others), nearly twice MgO's, which this method misses: r²SCAN+rVV10 gives about 9.6, against MgO's 9.5."}], "members": [{"member": "n = 0", "r²SCAN+rVV10": 116.8, "PBEsol": 114.5, "LDA": 119.7}, {"member": "n = 1 in 16 formula units, Mg₁₅BeO₁₆", "note": "By formal charges, its ions' shifts give a polarisation in µC/cm² of 10.5 in r²SCAN+rVV10, 9.6 in PBEsol and 9.3 in the LDA.", "r²SCAN+rVV10": 107.3, "PBEsol": 102.8, "LDA": 105.8}, {"member": "n = 2 in 16 formula units, Mg₁₄Be₂O₁₆", "note": "By formal charges, its ions' shifts give a polarisation in µC/cm² of 18.1 in r²SCAN+rVV10, 16.1 in PBEsol and 16.1 in the LDA.", "r²SCAN+rVV10": 105.3, "PBEsol": 96.4, "LDA": 100.1}, {"member": "n = 4 in 16 formula units, Mg₁₂Be₄O₁₆", "note": "As the cell repeats, its added Be atoms form endless rows of sites under 4 Å apart. By formal charges, its ions' shifts give a polarisation in µC/cm² of 37.8 in r²SCAN+rVV10, 35.4 in PBEsol and 35.3 in the LDA. Since the film keeps the shear of its dopants' order, lengths in its plane differ by up to 2.3% in r²SCAN+rVV10 from those of an unsheared film on that electrode, whose permittivity could differ by tens of percent. Its own record lists a doubt.", "r²SCAN+rVV10": 104.7, "PBEsol": 98.5, "LDA": 101.6}], "agreement": {"margin": 0.9, "all methods": {"on_each_member's_sign": {"agree": 4, "disagree": 0}, "on_each_pair's_order": {"agree": 5, "disagree": 0, "too_close_to_tell": 1}}, "PBEsol against r²SCAN+rVV10": {"on_each_member's_sign": {"agree": 4, "disagree": 0}, "on_each_pair's_order": {"agree": 5, "disagree": 0, "too_close_to_tell": 1}, "mean_difference": -5.47, "mean_absolute_difference_as_percent_of_the_mean_size": 5.0, "mean_absolute_difference_in_changes_between_members_as_percent_of_their_mean_size": 56.1}, "LDA against r²SCAN+rVV10": {"on_each_member's_sign": {"agree": 4, "disagree": 0}, "on_each_pair's_order": {"agree": 5, "disagree": 0, "too_close_to_tell": 1}, "mean_difference": -1.73, "mean_absolute_difference_as_percent_of_the_mean_size": 2.9, "mean_absolute_difference_in_changes_between_members_as_percent_of_their_mean_size": 67.6}}}, {"quantity": "the permittivity between fields of ±1 MV/cm normal to the film", "methods_and_checks": [{"for": ["n = 0"], "about": "DFT in VASP at 0 K, in small ordered cells, from structures that the learned potential PET-MAD proposed. Each functional has its own relaxations. For such cells it has no check against measurements."}, {"for": ["n = 1 in 16 formula units, Mg₁₅BeO₁₆", "n = 2 in 16 formula units, Mg₁₄Be₂O₁₆", "n = 4 in 16 formula units, Mg₁₂Be₄O₁₆"], "about": "DFT in VASP at 0 K, in small ordered cells, from structures that the learned potential PET-MAD proposed. Each functional has its own relaxations. For such cells it has no check against measurements. A doped cell is one arrangement in one shape of cell, either of which can decide the sign of a change."}], "members": [{"member": "n = 0", "r²SCAN+rVV10": 8.55, "PBEsol": 8.81, "LDA": 8.39}, {"member": "n = 1 in 16 formula units, Mg₁₅BeO₁₆", "r²SCAN+rVV10": 9.91, "PBEsol": 10.5, "LDA": 10.2}, {"member": "n = 2 in 16 formula units, Mg₁₄Be₂O₁₆", "r²SCAN+rVV10": 9.22, "PBEsol": 9.97, "LDA": 9.61}, {"member": "n = 4 in 16 formula units, Mg₁₂Be₄O₁₆", "note": "As the cell repeats, its added Be atoms form endless rows of sites under 4 Å apart. Since the film keeps the shear of its dopants' order, lengths in its plane differ by up to 2.3% in r²SCAN+rVV10 from those of an unsheared film on that electrode, whose permittivity could differ by tens of percent. Its own record lists a doubt.", "r²SCAN+rVV10": 10.0, "PBEsol": 10.7, "LDA": 10.4}], "agreement": {"margin": 0.3, "all methods": {"on_each_member's_sign": {"agree": 4, "disagree": 0}, "on_each_pair's_order": {"agree": 5, "disagree": 0, "too_close_to_tell": 1}}, "PBEsol against r²SCAN+rVV10": {"on_each_member's_sign": {"agree": 4, "disagree": 0}, "on_each_pair's_order": {"agree": 5, "disagree": 0, "too_close_to_tell": 1}, "mean_difference": 0.575, "mean_absolute_difference_as_percent_of_the_mean_size": 6.1, "mean_absolute_difference_in_changes_between_members_as_percent_of_their_mean_size": 31.3}, "LDA against r²SCAN+rVV10": {"on_each_member's_sign": {"agree": 4, "disagree": 0}, "on_each_pair's_order": {"agree": 5, "disagree": 0, "too_close_to_tell": 1}, "mean_difference": 0.23, "mean_absolute_difference_as_percent_of_the_mean_size": 3.3, "mean_absolute_difference_in_changes_between_members_as_percent_of_their_mean_size": 35.3}}}, {"quantity": "the gap, in eV", "methods_and_checks": [{"for": ["n = 0"], "about": "DFT in VASP at 0 K, in small ordered cells, from structures that the learned potential PET-MAD proposed. Each functional has its own relaxations, but for the hybrids and any G₀W₀, which are on the r²SCAN+rVV10 structures. Of the checks against measurements that bear on such cells, HSE06 passed 1 and missed none, as the members' records say."}, {"for": ["n = 1 in 16 formula units, Mg₁₅BeO₁₆", "n = 2 in 16 formula units, Mg₁₄Be₂O₁₆", "n = 4 in 16 formula units, Mg₁₂Be₄O₁₆"], "about": "DFT in VASP at 0 K, in small ordered cells, from structures that the learned potential PET-MAD proposed. Each functional has its own relaxations, but for the hybrids and any G₀W₀, which are on the r²SCAN+rVV10 structures. Of the checks against measurements that bear on such cells, HSE06 passed 1 and missed none, as the members' records say. A doped cell is one arrangement in one shape of cell, either of which can decide the sign of a change."}], "members": [{"member": "n = 0", "r²SCAN+rVV10": 6.04, "PBEsol": 5.03, "LDA": 5.39, "HSE06": 6.97, "dielectric-dependent hybrid": 8.47, "G₀W₀": 8.16}, {"member": "n = 1 in 16 formula units, Mg₁₅BeO₁₆", "r²SCAN+rVV10": 5.8, "PBEsol": 4.84, "LDA": 5.21, "HSE06": 6.74, "dielectric-dependent hybrid": 8.18}, {"member": "n = 2 in 16 formula units, Mg₁₄Be₂O₁₆", "r²SCAN+rVV10": 5.76, "PBEsol": 4.83, "LDA": 5.18, "HSE06": 6.7, "dielectric-dependent hybrid": 8.13}, {"member": "n = 4 in 16 formula units, Mg₁₂Be₄O₁₆", "note": "As the cell repeats, its added Be atoms form endless rows of sites under 4 Å apart. Since the film keeps the shear of its dopants' order, lengths in its plane differ by up to 2.3% in r²SCAN+rVV10 from those of an unsheared film on that electrode, whose permittivity could differ by tens of percent. Its own record lists a doubt.", "r²SCAN+rVV10": 5.5, "PBEsol": 4.6, "LDA": 4.92, "HSE06": 6.48, "dielectric-dependent hybrid": 7.9}], "agreement": {"margin": 0.02, "all methods": {"on_each_member's_sign": {"agree": 4, "disagree": 0}, "on_each_pair's_order": {"agree": 5, "disagree": 0, "too_close_to_tell": 1}}, "PBEsol against r²SCAN+rVV10": {"on_each_member's_sign": {"agree": 4, "disagree": 0}, "on_each_pair's_order": {"agree": 5, "disagree": 0, "too_close_to_tell": 1}, "mean_difference": -0.95, "mean_absolute_difference_as_percent_of_the_mean_size": 16.5, "mean_absolute_difference_in_changes_between_members_as_percent_of_their_mean_size": 21.7}, "LDA against r²SCAN+rVV10": {"on_each_member's_sign": {"agree": 4, "disagree": 0}, "on_each_pair's_order": {"agree": 6, "disagree": 0}, "mean_difference": -0.6, "mean_absolute_difference_as_percent_of_the_mean_size": 10.4, "mean_absolute_difference_in_changes_between_members_as_percent_of_their_mean_size": 13.3}, "HSE06 against r²SCAN+rVV10": {"on_each_member's_sign": {"agree": 4, "disagree": 0}, "on_each_pair's_order": {"agree": 6, "disagree": 0}, "mean_difference": 0.948, "mean_absolute_difference_as_percent_of_the_mean_size": 16.4, "mean_absolute_difference_in_changes_between_members_as_percent_of_their_mean_size": 9.0}, "dielectric-dependent hybrid against r²SCAN+rVV10": {"on_each_member's_sign": {"agree": 4, "disagree": 0}, "on_each_pair's_order": {"agree": 6, "disagree": 0}, "mean_difference": 2.4, "mean_absolute_difference_as_percent_of_the_mean_size": 41.5, "mean_absolute_difference_in_changes_between_members_as_percent_of_their_mean_size": 12.0}}}]}